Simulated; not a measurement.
{"formula": "C14H8CuN6O2", "space_group": "P-1", "property": "Bader charges", "method": {"name": "r²SCAN+rVV10, with Bader's analysis of the density", "program": "our DFT code", "known_error": "In our tests on over 100 crystals, our DFT code's and VASP's mean charges of an element differed by 0.01 e in the median, and by about 0.3 e at most, in perchlorates, where our DFT code's match a calculation with all the electrons."}, "notes": ["Sites are numbered by element in the order of the structure's list, and are given only where an element's atoms differ by 0.05 e or more.", "A Bader charge is not an oxidation state: in a salt it's usually smaller, and in an alloy it also counts how the atoms share the space.", "Our own script averages the atoms' charges, and gives any maximum of the density on a bond between two like atoms of a non-metal or metalloid to those atoms.", "The remaining notes are on the crystal's structure and ground state.", "Without a U, the gap in r²SCAN+rVV10 of a compound with moments on an open d shell can be several times too narrow.", "r²SCAN+rVV10 can choose the wrong magnetic order, or give one to a crystal that really has none."], "caution": "The crystal's structure or ground state is in some doubt; see the notes after the results.", "structure": {"cell": {"a": 4.139, "b": 6.821, "c": 11.283, "alpha": 89.35, "beta": 91.1, "gamma": 101.81}, "sites": [["Cu", "1a", 0, 0, 0], ["C", "2i", 0.0158, 0.2229, 0.6554], ["C", "2i", 0.0606, 0.127, 0.7623], ["C", "2i", 0.1288, 0.6111, 0.3429], ["C", "2i", 0.1717, 0.648, 0.1328], ["C", "2i", 0.2189, 0.5431, 0.2353], ["C", "2i", 0.2302, 0.9612, 0.7726], ["C", "2i", 0.3583, 0.8771, 0.6746], ["O", "2i", 0.4765, 0.7807, 0.9019], ["N", "2i", 0.0385, 0.8109, 0.1337], ["N", "2i", 0.2828, 0.8992, 0.8821], ["N", "2i", 0.4599, 0.7998, 0.5967], ["H", "2i", 0.0953, 0.1678, 0.5735], ["H", "2i", 0.1748, 0.536, 0.4246], ["H", "2i", 0.2512, 0.6067, 0.0474], ["H", "2i", 0.331, 0.4137, 0.2296]], "relaxed_in": "r²SCAN+rVV10", "starting_structure": "a measured one from the Crystallography Open Database"}, "values": {"mean_charges_e": {"Cu": 1.08, "C": 0.37, "O": -0.58, "N": -1.01, "H": 0.12}, "charges_of_unlike_sites_e": {"C1": 0.0, "C2": 0.53, "C3": -0.01, "C4": 0.5, "C5": -0.01, "C6": 0.64, "C7": 0.94, "N1": -1.33, "N2": -0.44, "N3": -1.25}, "mean_basin_volumes_Å3": {"Cu": 10.8, "C": 9.6, "O": 14.8, "N": 14.8, "H": 5.9}}, "ground_state": {"method": "r²SCAN+rVV10", "program": "our DFT code", "energy_above_hull_meV_per_atom": 386, "magnetic_order": "ferromagnetic", "kind_of_order_is_decided_in_this_method": false}, "notes_on_the_results": {"notes": ["The remaining notes are on the crystal's structure and ground state.", "The magnetic order is undecided, since the lowest states are too close to rank with confidence.", "The gap depends on the order: in r²SCAN+rVV10 and on the same k-points, another state, with opposed spins and no net moment, has a gap that is 0.07 eV wider."]}, "run_times": {"this_property": ["Our DFT code, r²SCAN+rVV10 single point with Bader charges (31 atoms, 144 k-points, spin-polarised): 52 s on 16 vCPUs (AMD EPYC)."]}}